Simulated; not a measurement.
{"formula": "NbFeNiRu", "space_group": "Pmmm", "property": "magnetic moments under pressure", "method": {"name": "r²SCAN, from cells of slightly less and more volume with the shape and atoms relaxed, at 0 K", "program": "dft", "known_error": "In our tests of r²SCAN on three strongly magnetic metals, the net moment's fall with pressure was within 12% of the measured one in two of them, but three times too small in YFe₂, and in 29 crystals whose d ln m/d ln V was 1 or more, another meta-GGA found no magnetic order in half, and typically differed by a factor of two in the rest."}, "notes": ["The remaining notes are on the crystal's structure and ground state.", "r²SCAN puts the magnetic metals Cr, Fe and Co too low in energy beside many of their compounds, so one that has been made can seem unstable, most of all where that element is among its competing phases.", "r²SCAN can give a metal moments that are too large, or that the real one lacks, and can choose the wrong order."], "structure": {"cell": {"a": 3.628, "b": 3.763, "c": 3.912}, "sites": [["Nb", "1a", 0, 0, 0], ["Fe", "1g", 0, 0.5, 0.5], ["Ni", "1d", 0.5, 0, 0.5], ["Ru", "1f", 0.5, 0.5, 0]], "relaxed_in": "r²SCAN", "starting_structure": "a calculated one from the Alexandria database"}, "values": {"log_moment_slope_with_log_volume": 1.26, "hydrostatic_bulk_modulus_GPa": 214}, "ground_state": {"method": "r²SCAN", "program": "dft", "energy_above_hull_meV_per_atom": 70, "magnetic_order": "ferromagnetic"}, "notes_on_the_results": {"notes": ["With 2% less and more volume (steps of 0.02 in ln V), and the shape and atoms relaxed, in the same magnetic order, the pressure changes by +4.46 and −4.10 GPa, which is a bulk modulus of 214 GPa. Each 1% of volume changes a by 0.18%, b by 0.32% and c by 0.50%.", "The integral of the spin density's size, which is 0.99 μB per atom, changes by −2.56% when squeezed and by +2.49% when stretched, so d ln m/d ln V is 1.26. The net moment changes by −0.045 and +0.039 μB per formula unit."]}, "run_times": {"this_property": ["r²SCAN relaxation in a fixed cell, 8 runs (4 atoms, 3,744 k-points, spin-polarised, 1 step): 14 to 21 s each on 16 vCPUs, summing to 2.2 min."]}}